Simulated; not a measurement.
{"formula": "Ho2Al", "space_group": "Pnma", "property": "surface energy and work function", "of": {"face": "(1 0 1)", "termination": "Al, with Ho at 0.41 Å and 2 Ho at 0.69 Å beneath it as cut"}, "method": {"name": "r²SCAN on a slab", "program": "our DFT code", "known_error": "In our r²SCAN tests, work functions were 0.2 eV too low on average and up to 0.7 (37 faces of 16 crystals), and five elements' mean surface energies within 21% of measurement; compounds' are untested."}, "notes": ["The surface stress is rough: in our test on one face of a metal, it went from 0.8 to 1.9 N/m with the mesh and the thickness.", "The cut breaks 20.8 Ho–Al (3.03 to 3.40 Å) and 13.9 Ho–Ho (3.34 to 3.43 Å) bonds per nm², for the two new faces together.", "The slab is bare and stoichiometric. A learned potential (PET-OMat) chose its cut and starting positions, from which r²SCAN relaxed it. A reconstruction may have been missed, and no other thickness was tried.", "The remaining notes are on the crystal's structure and ground state.", "Ho is calculated as trivalent, with its 4f electrons held in the core, so their moment and levels are left out. Its PAW file is pslibrary's, regenerated with an added f projector that was set by agreement with VASP."], "caution": "The crystal's structure or ground state is in some doubt; see the notes after the results.", "values": {"surface_energy_J_per_m2": 1.25, "work_function_eV": 3.49, "tensile_surface_stress_averaged_over_directions_N_per_m": 0.7, "outer_atoms_move_out_from_slab_middle_A": {"Al": -0.46}}, "structure": {"cell": {"a": 6.509, "b": 5.059, "c": 9.363}, "sites": [["Ho", "4c", 0.026, 0.25, 0.2098], ["Ho", "4c", 0.1903, 0.25, 0.5732], ["Al", "4c", 0.2108, 0.25, 0.8969]], "relaxed_in": "r²SCAN", "starting_structure": "a calculated one from the Materials Project", "slab": {"atoms": 24, "thickness_A": 10.7, "surface_cell": {"a": 5.06, "b": 11.4, "gamma": 90.0}}}, "ground_state": {"method": "r²SCAN", "program": "our DFT code", "energy_above_hull_meV_per_atom": 0, "magnetic_order_without_4f_moments": "none"}, "notes_on_the_results": {"notes": ["Another cut of this face gives 1.23 J/m².", "The remaining notes are on the crystal's structure and ground state.", "Learned potentials relaxed some other structures of this formula and put them higher, and DFT didn't calculate them, so one may still be lower."]}, "run_times": {"this_property": ["The learned potential PET-OMat, first guess at the structure, which DFT may not use (12 atoms): 9 s on 4 vCPUs (AMD EPYC).", "The learned potential PET-OMat, screening and relaxations of candidate slabs, 3 runs (at most 112 atoms): from 37 s (1 face) to 3.4 min (14 faces) on 16 vCPUs (AMD EPYC), summing to 4.8 min.", "Our DFT code, r²SCAN relaxation in a fixed cell, 7 runs (cell with vacuum): from 35 s (24 atoms, 32 k-points, 5 steps) to 1.9 min (48 atoms, 16 k-points, 5 steps) on 16 vCPUs (AMD EPYC), summing to 8.0 min.", "Our DFT code, r²SCAN single point, 11 runs: from 13 s (12 atoms, 693 k-points) to 2.4 min (48 atoms, 36 k-points, cell with vacuum) on 16 vCPUs (AMD EPYC), summing to 7.9 min.", "Together these used 5.5 vCPU-hours.", "These runs were for 7 cuts of its faces together."]}}